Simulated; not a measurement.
{"step": "RuCl2(CO)3* + AlH3* → RuCl(CO)3* + AlH3Cl*", "face": "Ru(0001)", "about": "Part of a network of reactions for the thermal atomic layer deposition of Ru on itself. The slab was cut from the crystal at rev-vdW-DF2's lattice (a = 2.711, c = 4.276 Å), and is 6.4 Å thick, with its lowest 50% of atoms held. In rev-vdW-DF2's tests of this slab with Cl, CO and an adatom, a finer k-mesh than the energies' moved an energy of adsorption by up to 0.01 eV (0.5%), a wider cell (where the site was the same) by 0.01 eV (0.6%), and more held layers by 0.07 eV (3.3%), where the percentages are of those energies' mean size.", "method": "Plane-wave PAW DFT in our DFT code. rev-vdW-DF2 made the structures and vibrations, from starts that learned potentials proposed, and r²SCAN+rVV10, optB88-vdW and RPBE are single points on those structures. optB88-vdW is close kin to rev-vdW-DF2, so their agreement shows little, and RPBE has no dispersion, so it binds large fragments too weakly. A star marks what is adsorbed. Each fragment is alone in its cell on a clean face, where a film that grows is crowded and rough. Energies are electronic, with no zero-point energy unless they say so. The slab is Ru100, with its lowest 50 atoms held, in a cell of 1.59 nm² by 25 Å, with a dipole correction. Its k-mesh is 2×2 shifted for structures and 3×3 shifted for energies, which are extrapolated from a Gaussian smearing of 0.2 eV. Each energy had a search for lower electronic states. rev-vdW-DF2's also tested for a magnet, and the other methods have spin only where it found one. Wavenumbers are with the slab held still, so by the reduced mass the stretch of a bond to one of its atoms is too low, by up to about half where that atom is much the lighter. Reactants and products are each at their lowest found, and apart, from runs that aren't among those timed here. For a metal complex that any cycle doses, a whole silane, H2, O2, O3 and N2O, that is only among the forms in which it lands from the gas. Atoms count as bonded within 1.22 times the sum of their covalent radii plus 0.1 Å, and hollows of different stacking aren't told apart.", "search": "The learned potential PET-MAD began 18 scans and 40 guesses with the bonds half made, and refined the lowest, which it also tried at 24 other places. Another learned potential climbed from 32 copies of the lowest tops. DFT tried 2 of the lowest paths, and a lower one may exist. Moves between sites and conformers are taken to be faster than the step. One calculator jumped between all these structures, which is the likely cause of any warning on its trajectory's energy.", "known_errors": ["Against 15 barriers of small molecules on Ru, Rh, Ir and NiAl, derived from measurements (three are those of functionals that match molecular beams, one of them RPBE), the mean absolute error was 0.41 eV (46% of the mean size) in rev-vdW-DF2, 0.50 (55%) in r²SCAN+rVV10, 0.35 (39%) in optB88-vdW and 0.16 (18%) in RPBE. On average rev-vdW-DF2 put the 7 from the gas 0.56 eV (77%) too low, the 5 splittings on the surface 0.29 eV (31%) too low and the 3 recombinations 0.28 eV (22%) too high. In rev-vdW-DF2, 29 differences between them of over 0.2 eV (0.87 on average) were 58% off, and 86% had the right sign. So rev-vdW-DF2 missed our pass mark (0.2 eV and 25%, with differences under 50% off and 85% right in sign). RPBE met it. Trends between faces are barely tested. No measured case had a halogen, a precursor or a large ligand, or was on Mo or a silicide.", "In all 26 whole reactions that were checked against tabulated enthalpies (of metal halides, carbonyls and RuO₄), all four methods put the way from the gaseous precursor to the film too far uphill, by a mean 1.6 to 1.9 eV a molecule (47% to 57% of the mean size). Their spread doesn't show this error, and how it's shared among the steps is unknown.", "A random 162 steps were searched again on PET-MAD alone, about three times as hard and from another seed. In rev-vdW-DF2 its top was over 0.1 eV lower (about 14% of a typical barrier) in 24, and that much higher in 11. Only 10 of the lower ones were converged saddles that lead to the products, and those were at most 0.5 eV lower.", "As a test of the program alone, VASP made r²SCAN+rVV10 single points on the same structures for 1099 steps of smaller fragments without spin. Its barriers differed from our DFT code's by a mean 0.004 eV (0.6% of their mean size), and by at most 0.03."], "outcome": "The top is a saddle that was converged on DFT's forces, with a negative curvature along its mode. DFT relaxations from its two sides gave the structures before and after it. Those could stop at 0.05 eV/Å, so either may be a shelf and no true minimum. The saddle's mode hardly changes the reacting Ru–Cl or Cl–Al distance, so it's mainly another motion, such as a turn, a slide or an approach to the slab.", "top_above_the_reactants_eV": {"r²SCAN+rVV10": 0.29, "optB88-vdW": 0.42, "RPBE": 0.58}, "reaction_energy_eV": {"rev-vdW-DF2": -1.21, "r²SCAN+rVV10": -1.41, "optB88-vdW": -1.14, "RPBE": -1.29, "range": "0.27 eV, 21% of their mean size (0.27 eV without RPBE)", "signs": "agree"}, "rates": {"about": "By transition-state theory, at kT/h over the highest in free energy of the top and the two sides, with no tunnelling, diffusion or count of equivalent paths. Where two fragments meet, a constant is per site, and is to be multiplied by both coverages. The adsorbate's atoms vibrate harmonically on a rigid slab, with imaginary modes and those under 50 cm⁻¹ raised to that, which understates the entropy of what is loosely bound.", "°C": [200, 300, 400], "forward": {"rev-vdW-DF2_zero_point_change_to_the_top_eV": -0.02, "rev-vdW-DF2_prefactor_over_the_top_at_300_°C_per_s": "1.5e+12", "log10_rate_constant_per_s": {"rev-vdW-DF2": [8.8, 9.4, 9.8], "r²SCAN+rVV10": [9.3, 9.8, 10.2], "optB88-vdW": [8.0, 8.7, 9.3], "RPBE": [6.2, 7.3, 8.0], "range": [3.1, 2.5, 2.2], "range_without_RPBE": [1.3, 1.1, 0.9]}}, "backward": {"rev-vdW-DF2_zero_point_change_to_the_top_eV": -0.03, "rev-vdW-DF2_prefactor_over_the_top_at_300_°C_per_s": "1.9e+13", "log10_rate_constant_per_s": {"rev-vdW-DF2": [-3.0, -0.1, 1.9], "r²SCAN+rVV10": [-4.6, -1.4, 0.8], "optB88-vdW": [-3.0, -0.1, 1.9], "RPBE": [-6.5, -3.0, -0.5], "range": [3.5, 2.9, 2.4], "range_without_RPBE": [1.6, 1.3, 1.1]}}}, "in_rev-vdW-DF2": {"apart": {"RuCl2(CO)3*": "Ru to 3 Ru; C to 1 Ru (×2); Cl to 2 Ru (×2)", "AlH3*": "Al to 3 Ru; H to 1 Ru (×2)", "AlH3Cl*": "Al to 3 Ru; H to 1 Ru (×3)", "RuCl(CO)3*": "Ru to 3 Ru; C to 1 Ru (×2); C to 3 Ru; Cl to 1 Ru"}, "along_the_path": {"before": {"eV_against_the_top_on_the_structures_mesh": -0.02, "parting_Ru1–Cl9_Å": 2.69, "forming_Cl9–Al10_Å": 2.87, "bonded": "Ru to 3 Ru; C to 2 Ru; O to 1 Ru; C to 1 Ru; Cl to 2 Ru; Cl to 3 Ru; Al to 3 Ru; H to 1 Ru (×2)"}, "top": {"eV_against_the_top_on_the_structures_mesh": 0.0, "parting_Ru1–Cl9_Å": 3.0, "forming_Cl9–Al10_Å": 2.57, "bonded": "Ru to 3 Ru; C to 2 Ru; O to 1 Ru; C to 1 Ru; Cl to 3 Ru; Cl to 2 Ru; Al to 3 Ru; H to 1 Ru (×2)"}, "after": {"eV_against_the_top_on_the_structures_mesh": -0.25, "parting_Ru1–Cl9_Å": 3.87, "forming_Cl9–Al10_Å": 2.29, "bonded": "Ru to 3 Ru; C to 2 Ru; O to 1 Ru (×2); C to 1 Ru; Cl to 3 Ru; Cl to 1 Ru; Al to 3 Ru; H to 1 Ru (×2)"}}, "at_the_top": {"bonds_to_the_slab_Å": {"Ru1–Ru(s)": [2.71, 2.72, 2.83], "C4–Ru(s)": [2.04, 2.47], "O5–Ru(s)": [2.26], "C6–Ru(s)": [2.06], "Cl8–Ru(s)": [2.44, 2.66, 2.73], "Cl9–Ru(s)": [2.5, 2.62], "Al10–Ru(s)": [2.5, 2.54, 2.85], "H11–Ru(s)": [1.69], "H12–Ru(s)": [1.67]}, "own_bonds_Å": {"Ru1–C2": 1.92, "C2–O3": 1.15, "Ru1–C4": 1.95, "C4–O5": 1.24, "Ru1–C6": 1.99, "C6–O7": 1.2, "Ru1–Cl8": 2.71, "Cl9–Al10": 2.57, "Al10–H11": 1.89, "Al10–H12": 1.99, "Al10–H13": 1.58}, "bader_charge_e": -0.9, "bader_charges_e": {"Ru1": 0.59, "C2": 0.93, "O3": -1.09, "C4": 0.55, "O5": -1.09, "C6": 0.69, "O7": -1.1, "Cl8": -0.46, "Cl9": -0.57, "Al10": 2.06}, "work_function_eV": {"clean": 5.29, "with_it": 5.51}, "d_band_centre_of_the_bonded_atoms_when_clean_eV": -1.46, "largest_move_of_a_slab_atom_Å": 0.09, "wavenumbers_cm-1": "20 45 49 62 76 78 92 106 114 132 149 154 161 189 204 220 229 268 296 344 370 386 394 407 408 440 459 464 496 499 576 595 816 1472 1656 1679 1757 1912 1992", "structure_Å": "Ru1 0.00 0.00 2.27; C2 -0.20 -0.16 4.16; O3 -0.37 -0.32 5.29; C4 -1.89 -0.21 1.82; O5 -2.84 -0.91 2.20; C6 0.33 -1.95 2.01; O7 0.69 -2.94 2.57; Cl8 0.92 2.54 2.06; Cl9 3.00 -0.14 2.19; Al10 5.57 -0.15 2.09; H11 5.33 -1.97 1.67; H12 7.08 1.07 1.64; H13 5.78 -0.12 3.65; Ru(s) 1.12 0.84 -0.06; Ru(s) -0.17 -1.56 0.06; Ru(s) -1.59 0.81 0.08; Ru(s) -2.96 -1.53 0.03; Ru(s) -0.22 3.18 0.01; Ru(s) 2.49 3.19 0.01; Ru(s) 2.55 -1.52 0.01; Ru(s) 3.84 0.82 0.04; Ru(s) 5.26 -1.59 0.02; Ru(s) 6.60 0.86 0.05"}}, "notes": ["Whatever has over nine atoms other than H is in a wider cell than the rest. Each energy is taken against its own cell's clean slab."], "doubts": ["Some of these results are doubtful; see the notes after them."], "notes_on_the_results": {"doubts": ["RuCl(CO)3* has a ligand that touches its Ru only by another atom than the usual C, which is 2.65 Å away.", "On a rigid slab the saddle has no imaginary mode, so its lowest one is left out of the rates."]}, "run_times": ["a search for a fragment's poses with the learned potential PET-MAD (109 atoms): 1,861 s on 16 vCPUs (AMD EPYC).", "a search for a step's saddles with the learned potential PET-MAD (113 atoms): 4,072 s on 16 vCPUs (Intel Xeon).", "rev-vdW-DF2 search for a saddle and its ends in our DFT code, with the learned potential PET-MAD choosing the steps, 4 runs (113 atoms): 1,190 to 17,178 s each on 16 vCPUs (AMD EPYC, Intel Xeon).", "rev-vdW-DF2 relaxation of a slab in our DFT code (100 atoms): 82 s on 16 vCPUs (AMD EPYC).", "rev-vdW-DF2 single point on a slab in our DFT code, with a search for lower electronic states, 3 runs (100 to 113 atoms): 47 to 1,050 s each on 16 vCPUs (AMD EPYC).", "r²SCAN+rVV10 single point on a slab in our DFT code, with a search for lower electronic states, 2 runs (100 to 113 atoms): 266 to 423 s each on 16 vCPUs (AMD EPYC).", "optB88-vdW single point on a slab in our DFT code, with a search for lower electronic states, 2 runs (100 to 113 atoms): 78 to 181 s each on 16 vCPUs (AMD EPYC).", "RPBE single point on a slab in our DFT code, with a search for lower electronic states, 2 runs (100 to 113 atoms): 54 to 99 s each on 16 vCPUs (AMD EPYC).", "searches for saddles and their ends with a learned potential, and not DFT (113 atoms): 18 s on one shared H100.", "rev-vdW-DF2 force constants of an adsorbate by finite differences in our DFT code, 3 runs (113 atoms): 1,236 to 1,555 s each on 16 vCPUs (AMD EPYC)."]}